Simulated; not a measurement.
{"formula": "InGaO3", "space_group": "P6_3/mmc", "property": "relaxed structure and ground state", "method": {"name": "optB88-vdW", "program": "VASP 6.6.1", "in_general": "The crystal is relaxed with density functional theory in VASP, a plane-wave PAW code, using optB88-vdW, a nonlocal van der Waals functional, with spin. DFT starts from a learned potential's guess (PET-MAD or PET-OMat) where that lies near the starting structure, and from the starting structure too where the guess goes far. A few collinear magnetic orders are tried wherever a moment survives, and the relaxation keeps the starting symmetry unless such an order lowers it. All this is at 0 K, for perfectly ordered crystals, without zero-point energy, spin–orbit coupling or a Hubbard U. VASP gives the energies, forces and stresses, and our own optimiser moves the atoms and the cell, with the stress corrected for the finite cutoff."}, "structure": {"cell": {"a": 3.354, "c": 12.18}, "sites": [["In", "2a", 0, 0, 0], ["Ga", "2c", "1/3", "2/3", 0.25], ["O", "2b", 0, 0, 0.25], ["O", "4f", "1/3", "2/3", 0.0872]], "relaxed_in": "optB88-vdW", "starting_structure": "a measured one from the Crystallography Open Database", "before_relaxation": {"space_group": "P6_3/mmc", "cell": {"a": 3.31, "c": 12.039}, "sites": [["In", "2a", 0, 0, 0], ["Ga", "2c", "1/3", "2/3", 0.25], ["O", "2b", 0, 0, 0.25], ["O", "4f", "1/3", "2/3", 0.0861]]}}, "values": {"volume_Å3_per_atom": 11.86, "density_g_per_cm3": 6.51, "formation_energy_eV_per_atom": -1.898, "band_gap_eV": 1.41, "least_direct_gap_eV": 1.63, "magnetic_order": "none"}, "measured": ["Measured at an unlisted temperature: a = 3.310 Å and c = 12.039 Å (Shannon and Prewitt, Journal of Inorganic and Nuclear Chemistry 30, 1389, 1968; COD 4031807). The relaxed volume is 3.9% larger. In the measured cell, the relaxed fractional coordinates put every atom within 0.02 Å of its measured place."], "notes_on_the_results": {"notes": ["Relaxed InGaO₃: space group P6_3/mmc, 10 atoms in the primitive cell, 11.86 Å³ per atom, 6.51 g/cm³", "Neighbours: In has 6 O at 2.21 Å [InO₆ octahedron, angles 81 to 99°]. Ga has 5 O (3 at 1.94 and 2 at 1.98 Å) [GaO₅ trigonal bipyramid]. O1 has 3 Ga at 1.94 Å. O2 has 1 Ga at 1.98 Å and 3 In at 2.21 Å. The shortest In–In distance is 3.35 Å, Ga–Ga 3.35 Å and In–Ga 3.61 Å.", "Formation energy: −1.898 eV per atom, from tetragonal In (space group I4/mmm), α-Ga (space group Cmce) and O₂ molecules.", "Magnetism: no moments survive from a start with parallel spins.", "Band gap (optB88-vdW): 1.41 eV, indirect, from a point near k = (0.25, 0, 0) to Γ. The least direct gap is 1.63 eV, at Γ. Here k is in the reciprocal axes of the conventional cell."]}, "run_times": {"this_calculation": ["VASP, optB88-vdW single point, 2 runs (10 atoms): 58 s (243 k-points) and 1.7 min (72 k-points, spin-polarised, light settings) on 16 vCPUs.", "The learned potential PET-OMat, finite-difference Hessian to precondition DFT's relaxation (10 atoms): 7 s on 4 vCPUs (Intel Xeon).", "VASP, optB88-vdW relaxation (10 atoms, 72 k-points, 3 steps): 94 s on 16 vCPUs (Intel Xeon).", "VASP, optB88-vdW single point with band energies (10 atoms, 98 k-points, bands at 71 k-points): 69 s on 16 vCPUs (Intel Xeon).", "Together these used 87 vCPU-minutes."]}}